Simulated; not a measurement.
{"formula": "RbMgSbSe3", "space_group": "P2_1/m", "property": "electric field gradients and quadrupole couplings", "method": {"name": "r²SCAN+rVV10", "program": "dft", "known_error": "In our tests on 74 crystals, 83 quadrupole couplings of various elements lay typically 10% from the measured ones, and within 25% four times in five, though small ones can be far off."}, "notes": ["The gradients are for atoms at rest. Vzz is the tensor's principal value of largest size. A coupling is the size of eQVzz/h, for the isotope's tabulated quadrupole moment Q (Stone, IAEA, INDC(NDS)-0833, 2021). A site's number counts its element's sites in the structure's order.", "Spin–orbit coupling is left out, which can move the gradients at and beside Sb. In our tests it moved some heavy elements' by next to nothing, and Bi's in Bi₂Se₃ by over half.", "The remaining notes are on the crystal's structure and ground state.", "The gap in r²SCAN+rVV10 is typically 20 to 30% too narrow, by our tests."], "structure": {"cell": {"a": 9.385, "b": 4.215, "c": 10.004, "beta": 106.12}, "sites": [["Rb", "2e", 0.1942, 0.25, 0.2329], ["Mg", "2e", 0.0944, 0.25, 0.6092], ["Sb", "2e", 0.662, 0.25, 0.1254], ["Se", "2e", 0.1315, 0.25, 0.8744], ["Se", "2e", 0.5545, 0.25, 0.8558], ["Se", "2e", 0.8098, 0.25, 0.4836]], "relaxed_in": "r²SCAN+rVV10", "starting_structure": "a calculated one from the Alexandria database"}, "values": {"sites": {"Rb": {"Vzz_1e21_V_per_m2": -2.31, "asymmetry": 0.18, "isotope": "87Rb", "quadrupole_coupling_size_MHz": 7.45, "highest_NQR_line_MHz": 3.74}, "Mg": {"Vzz_1e21_V_per_m2": 0.54, "asymmetry": 0.06, "isotope": "25Mg", "quadrupole_coupling_size_MHz": 2.61, "highest_NQR_line_MHz": 0.784}, "Sb": {"Vzz_1e21_V_per_m2": -14.0, "asymmetry": 0.03, "Vzz_axis": "towards a neighbouring Se", "isotope": "121Sb", "quadrupole_coupling_size_MHz": 183, "highest_NQR_line_MHz": 55.0}, "Se1": {"Vzz_1e21_V_per_m2": -14.2, "asymmetry": 0.52}, "Se2": {"Vzz_1e21_V_per_m2": 18.5, "asymmetry": 0.05}, "Se3": {"Vzz_1e21_V_per_m2": -1.85, "asymmetry": 0.64}}}, "ground_state": {"method": "r²SCAN+rVV10", "program": "dft", "energy_above_hull_meV_per_atom": 44, "magnetic_order": "none"}, "notes_on_the_results": {"notes": ["By Löwdin's projections, Sb's p orbital along the axis of Vzz holds 0.86 electrons, and the two across it 0.79 each on average. These counts move charge from anions to cations, so they compare only between sites with like neighbours, and to about 0.03 electron. In our tests an imbalance of under 0.2 electron followed the gradient poorly."]}, "run_times": {"this_property": ["r²SCAN+rVV10 single point with electric field gradients (12 atoms, 100 k-points): 18 s on 16 vCPUs (Intel Xeon).", "r²SCAN+rVV10 single point (12 atoms, 100 k-points): 22 s on 16 vCPUs (Intel Xeon).", "Together these used 11 vCPU-minutes."]}}